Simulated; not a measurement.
{"fragment": "SiBrN(CH3)2", "formula": "SiC2H6NBr", "face": "ScSi(010)", "about": "Part of a network of reactions for the thermal atomic layer deposition of ScSi on itself. The slab was cut from the crystal at rev-vdW-DF2's lattice (a = 3.975, b = 9.870, c = 3.658 Å), and is 7.6 Å thick, with its lowest 50% of atoms held and Sc and Si outermost. In rev-vdW-DF2 it had the lowest surface energy of 26 endings of 9 low-index faces that aren't polar, each in its smallest cell, at chemical potentials midway between those of the film's equilibria with its two neighbouring solids. In rev-vdW-DF2's tests of this slab with Cl, CO and an adatom, a finer k-mesh than the energies' moved an energy of adsorption by up to 0.01 eV (0.6%), a wider cell (where the site was the same) by 0.007 eV (0.3%), and more held layers by 0.02 eV (1.1%), where the percentages are of those energies' mean size. Its low work function can bring the program's warning of density in the vacuum, but 7.5 Å more vacuum moved the energies of HN(CH₃)₂, CH₃ and Br by at most 0.001 eV (0.1% of their binding).", "method": "Plane-wave PAW DFT. rev-vdW-DF2 made the structures and vibrations, from starts that learned potentials proposed, and r²SCAN+rVV10, optB88-vdW and RPBE are single points on those structures. optB88-vdW is close kin to rev-vdW-DF2, so their agreement shows little, and RPBE has no dispersion, so it binds large fragments too weakly. A star marks what is adsorbed. Each fragment is alone in its cell on a clean face, where a film that grows is crowded and rough. Energies are electronic, with no zero-point energy unless they say so. The slab is Sc32Si32, with its lowest 32 atoms held, in a cell of 1.16 nm² by 25 Å, with a dipole correction. Its k-mesh is 2×2 shifted for structures and 3×3 for energies, which are extrapolated from a Gaussian smearing of 0.2 eV. Each energy had a search for lower electronic states. rev-vdW-DF2's also tested for a magnet, and the other methods have spin only where it found one. Free molecules and solids were relaxed in rev-vdW-DF2 too, in cells and meshes of their own, and each method has one cutoff for them and the slab. Atoms count as bonded within 1.22 times the sum of their covalent radii plus 0.1 Å, and hollows of different stacking aren't told apart. Wavenumbers are with the slab held still, so by the reduced mass the stretch of a bond to one of its atoms is too low, by up to about half where that atom is much the lighter.", "search": "The learned potential PET-MAD relaxed 112 starts, which were made by docking it at random sites. Another learned potential relaxed 144 more starts. DFT relaxed 2 of the proposed structures.", "known_errors": ["Against 9 binding energies of H, O and small molecules on Ru, Rh and Ir, derived from measurements, the mean absolute error was 0.33 eV (29% of the mean size) in rev-vdW-DF2, 0.49 (43%) in r²SCAN+rVV10, 0.33 (29%) in optB88-vdW and 0.29 (25%) in RPBE. In rev-vdW-DF2, all of them were too strong. RPBE's error is mostly that of NH₃ and two alkanes, which it binds too weakly or not at all. In rev-vdW-DF2, 7 differences between them of over 0.2 eV (0.61 on average) were 25% off, and 100% had the right sign. So rev-vdW-DF2 missed our pass mark (0.2 eV and 25%, with differences under 50% off and 85% right in sign). Trends between faces are barely tested. No measured case had a halogen, a precursor or a large ligand, or was on Mo or a compound.", "A random 75 early fragments were searched again, about three times as hard and from another seed. In rev-vdW-DF2 that found a state over 0.1 eV lower (3% of a mean formation energy) in 6 of them, by at most 0.8 eV. The larger ones among them had had about 50 to 65 starts on PET-MAD, where later ones have 112."], "first_starts_that_became_something_else_on_PET-MAD": {"SiN(CH3)2* + Br*": 112}, "outcome": "No minimum was found in which it stays whole. In rev-vdW-DF2 the lowest of its starts relaxed to SiN(CH3)2* + Br*.", "run_times": ["a search for a fragment's poses with the learned potential PET-MAD (75 atoms): 457 s on 16 vCPUs (Intel Xeon).", "relaxations with a learned potential, and not DFT (75 atoms): 27 s on one shared H100.", "rev-vdW-DF2 relaxation of a slab, 3 runs (64 to 75 atoms): 66 to 187 s each on 16 vCPUs (AMD EPYC, Intel Xeon).", "rev-vdW-DF2 single point on a slab, with a search for lower electronic states, 2 runs (64 atoms): 26 to 242 s each on 16 vCPUs (AMD EPYC, Intel Xeon).", "r²SCAN+rVV10 single point on a slab, with a search for lower electronic states (64 atoms): 99 s on 16 vCPUs (AMD EPYC).", "optB88-vdW single point on a slab, with a search for lower electronic states (64 atoms): 34 s on 16 vCPUs (AMD EPYC).", "RPBE single point on a slab, with a search for lower electronic states (64 atoms): 48 s on 16 vCPUs (Intel Xeon)."]}